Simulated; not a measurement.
{"formula": "ScNiB4", "space_group": "Pbam", "property": "surface energy and work function", "of": {"face": "(0 1 0)", "termination": "B, with B at 0.08 Å and Sc at 0.48 Å beneath it as cut"}, "method": {"name": "r²SCAN on a slab", "program": "dft", "known_error": "In our r²SCAN tests, work functions were 0.2 eV too low on average and up to 0.7 (37 faces of 16 crystals), and five elements' mean surface energies within 21% of measurement; compounds' are untested."}, "notes": ["The slab has no spin, so any moment that Ni would take up at the face is left out.", "The surface stress is rough: in our test on one face of a metal, it went from 0.8 to 1.9 N/m with the mesh and the thickness.", "The cut breaks 42.8 Sc–B (2.53 to 2.61 Å), 10.7 B–B (1.73 Å), 10.7 Sc–Ni (2.93 Å) and 10.7 Sc–Sc (3.65 Å) bonds per nm², for the two new faces together.", "The slab is bare and stoichiometric. A learned potential (PET-OMat) chose its cut and starting positions, from which r²SCAN relaxed it. A reconstruction may have been missed, and no other thickness was tried."], "structure": {"cell": {"a": 5.776, "b": 11.199, "c": 3.236}, "sites": [["Sc", "4g", 0.1269, 0.1504, 0], ["Ni", "4g", 0.1346, 0.4116, 0], ["B", "4h", 0.0211, 0.6937, 0.5], ["B", "4h", 0.1159, 0.5488, 0.5], ["B", "4h", 0.1343, 0.9675, 0.5], ["B", "4h", 0.2111, 0.8135, 0.5]], "relaxed_in": "r²SCAN", "starting_structure": "a calculated one from the Materials Project", "slab": {"atoms": 24, "thickness_A": 11.2, "surface_cell": {"a": 3.24, "b": 5.78, "gamma": 90.0}}}, "values": {"surface_energy_J_per_m2": 3.12, "work_function_eV": 5.23, "tensile_surface_stress_averaged_over_directions_N_per_m": 2.0, "outer_atoms_move_out_from_slab_middle_A": {"B": -0.02}}, "ground_state": {"method": "r²SCAN", "program": "dft", "energy_above_hull_meV_per_atom": 0, "magnetic_order": "none"}, "run_times": {"this_property": ["The learned potential PET-OMat, first guess at the structure, which DFT may not use (24 atoms): 11 s on 4 vCPUs (AMD EPYC).", "The learned potential PET-OMat, screening and relaxations of candidate slabs, 4 runs: from 54 s (at most 112 atoms, 1 face) to 4.8 min (at most 112 atoms, 11 faces) on 16 vCPUs (AMD EPYC), summing to 10 min.", "r²SCAN relaxation in a fixed cell, 4 runs (cell with vacuum): from 25 s (24 atoms, 84 k-points, 6 steps) to 2.6 min (120 atoms, 20 k-points, 6 steps) on 16 vCPUs (AMD EPYC), summing to 4.9 min.", "r²SCAN single point, 7 runs: from 19 s (24 atoms, 1,020 k-points) to 2.5 min (120 atoms, 35 k-points, cell with vacuum) on 16 vCPUs (AMD EPYC), summing to 5.8 min.", "Together these used 5.6 vCPU-hours.", "These runs were for 4 cuts of its faces together."]}}